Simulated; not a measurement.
{"formula": "Sc2CrAl3", "space_group": "P6_3/mmc", "property": "electric field gradients and quadrupole couplings", "method": {"name": "r²SCAN", "program": "dft", "known_error": "In our tests on 74 crystals, none a known magnet or with a U, 83 quadrupole couplings lay typically 10% from the measured ones, but small ones can be far off, and in four salts with nearly degenerate d orbitals Fe's Mössbauer splittings were mostly 1.6 to 3 times too large."}, "notes": ["The gradients are for atoms at rest. Vzz is the tensor's principal value of largest size. A coupling is the size of eQVzz/h, for the isotope's tabulated quadrupole moment Q (Stone, IAEA, INDC(NDS)-0833, 2021).", "The gradients are those of the magnetic state, whose order, uneven filling of the orbitals or slight distortion can give a site a gradient or an asymmetry that the structure's symmetry forbids. Where it makes a site's atoms differ, the largest is given. An NQR line leaves out the hyperfine field of that order, which would split it.", "The remaining notes are on the crystal's structure and ground state.", "r²SCAN can give a metal moments that are too large, or that the real one lacks, and can choose the wrong order."], "caution": "Some of these results are doubtful; see the notes after them.", "values": {"sites": {"Sc": {"Vzz_1e21_V_per_m2": 1.45, "asymmetry": 0.0, "isotope": "45Sc", "quadrupole_coupling_size_MHz": 7.73, "highest_NQR_line_MHz": 1.66}, "Cr": {"Vzz_1e21_V_per_m2": 0.85, "asymmetry": 0.0, "isotope": "53Cr", "quadrupole_coupling_size_MHz": 3.07, "highest_NQR_line_MHz": 1.54}, "Al": {"Vzz_1e21_V_per_m2": -1.63, "asymmetry": 0.27, "Vzz_axis": "along c", "isotope": "27Al", "quadrupole_coupling_size_MHz": 5.78, "highest_NQR_line_MHz": 1.71}}}, "structure": {"cell": {"a": 5.391, "c": 8.559}, "sites": [["Sc", "4f", "1/3", "2/3", 0.0582], ["Cr", "2a", 0, 0, 0], ["Al", "6h", 0.832, 0.664, 0.25]], "relaxed_in": "r²SCAN", "starting_structure": "a calculated one from the Alexandria database"}, "ground_state": {"method": "r²SCAN", "program": "dft", "energy_above_hull_meV_per_atom": 0, "magnetic_order": "ferromagnetic"}, "notes_on_the_results": {"notes": ["By Löwdin's projections, Al's p orbital along the axis of Vzz holds 1.03 electrons, and the two across it 0.80 each on average. These counts move charge from anions to cations, so they compare only between sites with like neighbours, and to about 0.03 electron. In our tests such counts followed large changes of a gradient, but not always those of about 10%.", "At Sc and Cr, a coarser mesh of k-points may change the gradient by up to a quarter, or by 0.04 × 10²¹ V/m² where it is small."]}, "run_times": {"this_property": ["r²SCAN single point with electric field gradients, 2 runs (12 atoms, spin-polarised): 17 s (486 k-points) and 28 s (1,152 k-points) on 16 vCPUs.", "r²SCAN single point (12 atoms, 486 k-points, spin-polarised): 19 s on 16 vCPUs (AMD EPYC).", "Together these used 17 vCPU-minutes."]}}